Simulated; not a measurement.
{"formula": "LiV3O8", "space_group": "P2_1/m", "property": "relaxed structure and ground state", "method": {"name": "rev-vdW-DF2", "program": "VASP 6.6.1", "in_general": "The crystal is relaxed with density functional theory in VASP, a plane-wave PAW code, using rev-vdW-DF2, a nonlocal van der Waals functional, with spin. DFT starts from a learned potential's guess (PET-MAD or PET-OMat) where that lies near the starting structure, and from the starting structure too where the guess goes far. A few collinear magnetic orders are tried wherever a moment survives, and the relaxation keeps the starting symmetry unless such an order lowers it. All this is at 0 K, for perfectly ordered crystals, without zero-point energy, spin–orbit coupling or a Hubbard U. VASP gives the energies, forces and stresses, and our own optimiser moves the atoms and the cell, with the stress corrected for the finite cutoff."}, "structure": {"cell": {"a": 6.678, "b": 3.559, "c": 11.771, "beta": 104.49}, "sites": [["Li", "2e", 0.1838, 0.25, 0.1813], ["V", "2e", 0.697, 0.25, 0.0388], ["V", "2e", 0.7294, 0.25, 0.307], ["V", "2e", 0.8681, 0.25, 0.5803], ["O", "2e", 0.0528, 0.25, 0.4294], ["O", "2e", 0.1815, 0.25, 0.6755], ["O", "2e", 0.3929, 0.25, 0.958], ["O", "2e", 0.5019, 0.25, 0.2192], ["O", "2e", 0.6661, 0.25, 0.4506], ["O", "2e", 0.7619, 0.25, 0.689], ["O", "2e", 0.8248, 0.25, 0.9383], ["O", "2e", 0.8757, 0.25, 0.174]], "relaxed_in": "rev-vdW-DF2", "starting_structure": "a calculated one from the Materials Project", "before_relaxation": {"space_group": "P2_1/m", "cell": {"a": 6.658, "b": 3.557, "c": 11.718, "beta": 104.44}, "sites": [["Li", "2e", 0.1839, 0.25, 0.1822], ["V", "2e", 0.6966, 0.25, 0.0385], ["V", "2e", 0.7292, 0.25, 0.307], ["V", "2e", 0.8699, 0.25, 0.5809], ["O", "2e", 0.0508, 0.25, 0.4286], ["O", "2e", 0.1827, 0.25, 0.6751], ["O", "2e", 0.3929, 0.25, 0.9582], ["O", "2e", 0.5001, 0.25, 0.2186], ["O", "2e", 0.6666, 0.25, 0.4515], ["O", "2e", 0.764, 0.25, 0.691], ["O", "2e", 0.8253, 0.25, 0.9375], ["O", "2e", 0.8752, 0.25, 0.1745]]}}, "values": {"volume_Å3_per_atom": 11.29, "density_g_per_cm3": 3.53, "formation_energy_eV_per_atom": -2.452, "band_gap_eV": 1.57, "least_direct_gap_eV": 1.88, "magnetic_order": "none"}, "notes_on_the_results": {"notes": ["Relaxed LiV₃O₈: space group P2_1/m, 24 atoms in the primitive cell, 11.29 Å³ per atom, 3.53 g/cm³", "Neighbours: Li has 6 O at 2.04 to 2.31 Å [LiO₆ octahedron, uneven bonds, angles 77 to 104°]. V1 has 5 O at 1.62 to 2.02 Å [distorted VO₅ square pyramid]. V2 has 6 O (1 at 1.61 and 5 at 1.84 to 2.28 Å) [VO₆ octahedron, uneven bonds, angles 73 to 107°]. V3 has 6 O (4 at 1.61 to 1.87, 1 at 2.11 and 1 at 2.40 Å) [VO₆ octahedron, uneven bonds, angles 75 to 107°]. O1 has 4 V (2 at 1.87, 1 at 2.28 and 1 at 2.40 Å, the nearest two 145° apart). O2 has 3 V (2 at 1.87 and 1 at 2.11 Å, the nearest two 144° apart). O3 has 3 V (2 at 1.88 and 1 at 2.02 Å). O4 has 1 V at 1.61 Å and 1 Li at 2.06 Å. O5 has 2 V at 1.77 and 1.84 Å (119° apart). O6 and O7 have 1 V at 1.61 to 1.62 Å and 2 Li at 2.26 to 2.31 Å. O8 has 2 V at 1.73 and 2.04 Å and 1 Li at 2.04 Å. The shortest V–V distance is 3.11 Å, Li–V 3.26 Å and Li–Li 3.56 Å.", "Formation energy: −2.452 eV per atom, from bcc Li (space group Im-3m), bcc V (space group Im-3m) and O₂ molecules.", "Magnetism: no moments survive from a start with parallel spins.", "Band gap (rev-vdW-DF2): 1.57 eV, indirect, from a point near k = (0.49, 0.45, −0.47) to the zone-boundary point k = (0.5, 0, 0). The least direct gap is 1.88 eV, at a point near k = (0.3, 0, −0.17). Here k is in the reciprocal axes of the conventional cell."]}, "run_times": {"this_calculation": ["The learned potential PET-OMat, first guess at the structure, which DFT may not use (24 atoms): 15 s on 4 vCPUs (AMD EPYC).", "VASP, rev-vdW-DF2 single point, 2 runs (24 atoms): 85 s (18 k-points, spin-polarised, light settings) and 3.4 min (72 k-points) on 32 vCPUs (AMD EPYC).", "The learned potential PET-OMat, finite-difference Hessian to precondition DFT's relaxation (24 atoms): 20 s on 4 vCPUs (AMD EPYC).", "VASP, rev-vdW-DF2 relaxation (24 atoms, 18 k-points, 5 steps): 5.4 min on 32 vCPUs (AMD EPYC).", "VASP, rev-vdW-DF2 single point with band energies (24 atoms, 40 k-points, bands at 155 k-points): 9.2 min on 32 vCPUs (AMD EPYC).", "Together these used 10 vCPU-hours."]}}